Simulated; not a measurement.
{"formula": "Zn2SnO4", "space_group": "P4_122", "property": "a dopant's or impurity's charge states, levels and formation energy", "of": {"defect": "Ge on Zn's site", "site": ["Zn", "4a", 0, 0.225, 0]}, "series": ["Guests on Zn's site in Zn2SnO4 (P4_122)", "Ge on Zn's site in different crystals"], "results": {"r²SCAN": {"method": {"name": "r²SCAN supercell at one k-point, searched from several starting structures in PBEsol, corrected for its size, and set against HSE06's band edges, with the energies of the states that are stable or nearly so from a larger supercell of 280 atoms", "program": "VASP 6.6.1 for the supercells and the alignment of the band edges, and our DFT code for the host's permittivities, gap in HSE06 and competing phases, with our own scripts for the search, the relaxations and the size correction", "known_error": "As it's run here, against 16 measured levels of s and p elements on a site (12 in Si or Ge), this method was 0.09 eV off on average, or 7% of the gap (34% at worst), where guessing mid-gap is 31% off. That passed our mark. It gave no value for 2 more. The tests of the method as it's run here weren't blind: the calculation, and our rules for which values count, were refined after results on those cases had been seen, though nothing was fitted to them. Formation energies were checked only for 8 interstitial 3d metals in Si, and were 0.43 eV (16%) from measured ones on average, and mostly too low.", "formation_energies": "They are VASP's, all lowered by 0.06 eV, which is our DFT code's difference from it on single points at a charge of +2, each with its own elements. That is because VASP's PAW files here are lighter."}, "values": {"host_band_gap_in_HSE06_eV": 3.27, "stable_charges": [2, 1, 0], "further_charges_may_be_stable": true, "transition_levels": [{"charges": "+2/+1", "rests_on": "a hydrogen-like model with r²SCAN's band mass", "above_valence_band_eV": 3.16, "below_conduction_band_eV": 0.11, "kind": "shallow donor"}, {"charges": "+1/0", "rests_on": "a hydrogen-like model with r²SCAN's band mass", "above_valence_band_eV": 3.24, "below_conduction_band_eV": 0.03, "kind": "shallow donor"}], "formation_energy_with_fermi_level_at_valence_band_top_eV": {"+2": -5.05, "+1": -1.89, "0": 1.35}, "formation_energy_with_fermi_level_in_mid_gap_eV": -1.78, "growth_for_these_energies": {"favours_the_defect": "most", "chemical_potentials_from_elements_at_0_K_eV": {"Ge": -0.12, "Zn": -0.48}, "in_equilibrium_with": ["the phases into which the crystal would decompose, in its place", "elemental Sn", "solid ZnO from the Materials Project", "solid Zn₂GeO₄ from Alexandria", "solid SnO₂ from the Materials Project"]}}, "bader_charges": {"method": "Bader's partition of r²SCAN's density in our DFT code, on VASP's structures and spins, in units of e. They are usually much smaller than formal charges.", "by_the_cell's_charge": {"+2": {"guest": 2.5, "atom_that_it_replaces": 1.35, "nearest_neighbours": [{"element": "O", "count": 6, "mean_charge": -1.3, "in_the_perfect_crystal": -1.31}]}}}, "second_code": {"method": "Our DFT code repeated the stable states in r²SCAN as single points on VASP's structures and spins, with its own PAW files and its own energies of the elements. It then searched each for a lower electronic state, with the spin free and the atoms held. The structures, the band edges, any change in a larger supercell and any hydrogen-like estimate are taken from the first calculation, so those aren't checked.", "formation_energy_from_the_elements_in_mid_gap": {"VASP_eV": -1.36, "dft_eV": -1.42, "difference_as_percent": -4.2}, "search_by_charge": {"+2": "It found no state more than 0.05 eV lower."}}}, "HSE06": {"method": {"name": "HSE06 supercell at one k-point, with the atoms relaxed from where r²SCAN left them after a search in PBEsol, and corrected for its size, with r²SCAN's changes of energy in a larger supercell of 280 atoms", "program": "Our DFT code, after the semilocal runs in VASP 6.6.1, with our own scripts for the search, the relaxations and the size correction", "known_error": "As it's run here, against 18 measured levels of s and p elements on a site (13 in Si or Ge), this method was 0.08 eV off on average, or 9% of the gap (36% at worst), and mostly too high, where guessing mid-gap is 32% off. That passed our mark. The tests of the method as it's run here weren't blind: the calculation, and our rules for which values count, were refined after results on those cases had been seen, though nothing was fitted to them."}, "values": {"host_band_gap_eV": 3.31, "stable_charges": [2, 1, 0], "further_charges_may_be_stable": true, "transition_levels": [{"charges": "+2/+1", "rests_on": "a hydrogen-like model with r²SCAN's band mass", "above_valence_band_eV": 3.2, "below_conduction_band_eV": 0.11, "kind": "shallow donor"}, {"charges": "+1/0", "rests_on": "a hydrogen-like model with r²SCAN's band mass", "above_valence_band_eV": 3.28, "below_conduction_band_eV": 0.03, "kind": "shallow donor"}]}}, "DD-RSH-CAM": {"method": {"name": "DD-RSH-CAM supercell at one k-point, with the atoms relaxed from where r²SCAN left them after a search in PBEsol, and corrected for its size, with r²SCAN's changes of energy in a larger supercell of 280 atoms", "program": "Our DFT code, after the semilocal runs in VASP 6.6.1, with our own scripts for the search, the relaxations and the size correction", "known_error": "As it's run here, against 16 measured levels of s and p elements on a site (13 in Si or Ge), this method was 0.10 eV off on average, or 10% of the gap (42% at worst), and mostly too high, where guessing mid-gap is 31% off. That passed our mark. It gave no value for 2 more. The tests of the method as it's run here weren't blind: the calculation, and our rules for which values count, were refined after results on those cases had been seen, though nothing was fitted to them."}, "values": {"host_band_gap_eV": 4.78, "stable_charges": [2, 1, 0], "further_charges_may_be_stable": true, "transition_levels": [{"charges": "+2/+1", "rests_on": "a hydrogen-like model with r²SCAN's band mass", "above_valence_band_eV": 4.67, "below_conduction_band_eV": 0.11, "kind": "shallow donor"}, {"charges": "+1/0", "rests_on": "a hydrogen-like model with r²SCAN's band mass", "above_valence_band_eV": 4.75, "below_conduction_band_eV": 0.03, "kind": "shallow donor"}]}}}, "agreement": "The functionals r²SCAN, HSE06 and DD-RSH-CAM agree that this defect can turn positive (a donor level), and that it is stable at a charge of +2, +1 and 0. A level counts here however deep it is, and needn't dope the crystal. Further charges may be stable in each. Of the levels that can be compared, (+2/+1) differs most: r²SCAN, HSE06 and DD-RSH-CAM make it shallow by the same hydrogen-like model, and differ by 1% of the gap. These results aren't independent: the hybrids start from r²SCAN's structures and spins, or from each other's, and try no other charge, and r²SCAN takes HSE06's band edges.", "formation_energy_from_the_elements_in_mid_gap": {"about": "The guest comes from its element at 0 K, and any atom that it replaces returns to its own, so no compound limits their chemical potentials. The Fermi level is in the middle of HSE06's gap, and each method has its own lowest charge there. The elements have r²SCAN's structures and magnetic orders in each method, but for weak moments and moves worth under 0.05 eV, and any change that r²SCAN found in a larger supercell is added in each. Unless it's noted otherwise, the r²SCAN and rev-vdW-DF2 values are VASP's, shifted by our DFT code's difference from it on single points in r²SCAN. The HSE06 value comes from the same code and supercells as its levels, with no dispersion forces. The rev-vdW-DF2 value comes from single points in VASP on r²SCAN's structures and spins, at each charge within 0.5 eV of the lowest in r²SCAN. HSE06's and rev-vdW-DF2's formation energies haven't been checked against measurements.", "r²SCAN": {"program": "VASP, shifted towards our DFT code", "charge": 2, "energy_eV": -1.42}, "HSE06": {"program": "our DFT code", "charge": 2, "energy_eV": -1.5, "by_charge_with_fermi_level_at_valence_band_top_eV": {"+2": -4.82}}, "rev-vdW-DF2": {"program": "VASP, shifted towards our DFT code", "charge": 2, "energy_eV": -1.55}, "agreement": {"on_the_sign": "they agree", "spread_eV": 0.13, "spread_as_percent_of_the_mean_size": 9}}, "explaining_quantities": {"about": "These are for the first supercell, and the charges that came out stable, except those whose energy is only an estimate. Each functional relaxes from the last one's structure, and stops once it's predicted to gain under 8 meV more (16 in r²SCAN, after its first step), so distances may be a few hundredths of an Å off its own minimum, or still the last one's. One k-point can split bonds that should be equal, by as much as 6% for a soft centre in a narrow gap, and so a splitting of that size doesn't show a real distortion. A guest's move off its site may be false too. Orbitals are Kohn–Sham ones at the supercell's one k-point, which misses the band edges, and count from that functional's own valence-band top with no correction for the cell's charge, so they aren't transition levels. The nearest atoms needn't all be bonded.", "host_band_edges_on_r²SCAN's_structure_with_the_mean_potentials_aligned": {"r²SCAN": {"valence_band_top_eV": 0.0, "conduction_band_bottom_eV": 2.01}, "HSE06": {"valence_band_top_eV": -0.96, "conduction_band_bottom_eV": 2.31}}, "host_static_permittivity_in_r²SCAN_principal_values": [10.9, 10.9, 10.9], "r²SCAN": {"moments_and_shares": "within VASP's atomic spheres", "nearest_atoms_of_the_replaced_atom_Å": {"O": [2.05, 2.05, 2.11, 2.11, 2.22, 2.22]}, "by_charge": {"+2": {"nearest_atoms_Å": {"O": [1.89, 1.89, 1.92, 1.92, 1.98, 1.98]}, "guest_off_its_site_Å": 0.09, "largest_move_of_a_host_atom_Å": 0.22, "the_cell's_moment_μB": 0, "highest_filled_orbital": {"eV": -0.07, "percent_on_the_guest": 0}, "lowest_empty_orbital": {"eV": 2.51, "percent_on_the_guest": 2}}}}, "HSE06": {"moments_and_shares": "Hirshfeld's and Voronoi's, in our DFT code", "nearest_atoms_of_the_replaced_atom_Å": {"O": [2.05, 2.05, 2.11, 2.11, 2.22, 2.22]}, "by_charge": {"+2": {"nearest_atoms_Å": {"O": [1.89, 1.89, 1.92, 1.92, 1.98, 1.98]}, "guest_off_its_site_Å": 0.07, "largest_move_of_a_host_atom_Å": 0.21, "the_cell's_moment_μB": 0, "highest_filled_orbital": {"eV": -0.04, "percent_on_the_guest": 0}, "lowest_empty_orbital": {"eV": 3.84, "percent_on_the_guest": 1}}}}, "DD-RSH-CAM": {"moments_and_shares": "Hirshfeld's and Voronoi's, in our DFT code", "nearest_atoms_of_the_replaced_atom_Å": {"O": [2.05, 2.05, 2.12, 2.12, 2.22, 2.22]}, "by_charge": {"+2": {"nearest_atoms_Å": {"O": [1.88, 1.88, 1.91, 1.91, 1.97, 1.97]}, "guest_off_its_site_Å": 0.07, "largest_move_of_a_host_atom_Å": 0.23, "the_cell's_moment_μB": 0, "highest_filled_orbital": {"eV": -0.04, "percent_on_the_guest": 0}, "lowest_empty_orbital": {"eV": 5.33, "percent_on_the_guest": 1}}}}}, "structure": {"host": {"relaxed_in": "r²SCAN", "relaxed_by": "our DFT code", "cell": {"a": 6.133, "c": 8.615}, "sites": [["Zn", "4a", 0, 0.225, 0], ["Zn", "4c", 0.2538, 0.2538, 0.375], ["Sn", "4b", 0.5, 0.2339, 0], ["O", "8d", 0.0103, 0.2554, 0.7561], ["O", "8d", 0.2574, 0.4776, 0.9901]], "starting_structure": "a calculated one from the Alexandria database"}, "defect_in_r²SCAN": {"supercell_vectors_Å": [[6.133, 6.133, -8.615], [6.133, -6.133, -8.615], [-6.133, 6.133, -8.615]], "the_16_nearest_atoms_from_the_guest_by_charge_Å": {"+2": [["O", -1.4, -1.27, 0.0], ["O", 1.4, -1.27, -0.01], ["O", 0.03, 0.1, -1.92], ["O", -0.02, 0.1, 1.92], ["O", -1.42, 1.38, 0.06], ["O", 1.42, 1.38, -0.06], ["Zn", -1.41, -1.47, 2.2], ["Zn", 1.42, -1.47, -2.2], ["Sn", -1.44, 1.62, 2.17], ["Sn", 1.45, 1.62, -2.17], ["Sn", -3.08, -0.02, 0.0], ["Sn", 3.09, -0.02, 0.0], ["O", -2.89, 0.11, 2.05], ["O", 2.9, 0.11, -2.05], ["Zn", 1.54, -3.04, 1.11], ["Zn", -1.54, -3.04, -1.11]]}}}, "notes": {"on all the methods": ["Charges from +2 to 0 were calculated, in a supercell of 112 atoms whose images lie 12.2 Å apart. There, at one mean-value k-point, away from Γ, VASP relaxed 26 defect structures with PBEsol, and then, with r²SCAN, the best at each charge that the defect held. A relaxation stops, often at its first step in the second functional, once it is predicted to gain under 4 meV more in the first or 8 meV in the second (16 after its first step), and that gain is counted. One that runs out of steps may have up to 50 meV left. The size correction (after Kumagai and Oba) uses a static permittivity of 10.9. Of the structures in PBEsol, 4 began from random distortions on the reported site, at a charge of +2. Where PBEsol left other forms near the best there, the lowest few were relaxed in r²SCAN too. That stage found no clearly lower state that is counted. Each of two sites of Zn had its own search through the charges. The numbers here are for the site Zn1, on which the defect costs least in r²SCAN, to within 0.05 eV, at a charge of +2.", "No run was made at a negative charge, since the search stops where PBEsol shows no level of the defect's own for more electrons, so such a state isn't ruled out.", "The levels on the other site are only for information, and are from r²SCAN's energies in the first supercell, counted from HSE06's valence-band top. On Zn2 it costs 0.44 eV more in mid-gap, and has (+2/+1) not settled; (+1/0) not settled. So a lower state on another site may have been missed.", "Only the nearest neighbours are listed, so longer bonds may be left out.", "An element's sites are numbered in the order in which the structure lists them.", "Every value leaves out spin–orbit coupling, which in r²SCAN hardly changes the host's gap.", "The host was relaxed with its symmetry kept. On a coarser k-mesh that both codes took, VASP's gap with the supercell's PAW files differs from our DFT code's in HSE06 by −0.052 eV (−1.6%), and in DD-RSH-CAM by −0.070 eV (−1.5%). The conduction-band bottom is set by our DFT code's gap, so depths below it from VASP's cells would change by as much against VASP's own.", "DD-RSH-CAM's share of exact exchange comes from the electronic permittivity in r²SCAN, and wasn't made self-consistent. Fitted to the screening in the random-phase approximation on r²SCAN's bands, its inverse range is 1.46 Å⁻¹.", "The search can still miss a lower structure. In 91 settled defects of a random sample, twelve further random starting structures at each charge that they held lowered the least energy at some Fermi level by over 0.1 eV in 11, in r²SCAN's first supercell. The median of those falls was 0.4 eV (17% of the gap), and the largest 1.9 eV. Counting unstable charges too, 27 of 424 states fell by over 0.1 eV. This record's values include no such further random structures.", "To scale any error here, 0.1 eV is 3.1% of this crystal's gap in HSE06. The tests and other runs of ours that the methods' notes cite mostly used earlier builds of the programs."], "on r²SCAN": ["Aligned by the mean electrostatic potential, HSE06's valence-band top lies 0.96 eV below r²SCAN's, and its conduction-band bottom 0.30 eV above r²SCAN's, whose gap is 2.01 eV with the supercell's settings. Unless it is said below, a deep level stays put while those edges move, so its depth changes by that edge's shift.", "With r²SCAN, VASP also relaxed the states that are stable or nearly so in a larger supercell, of 280 atoms whose images lie 16.2 Å apart, and corrected them likewise. That changed their energies by −0.05 eV at +2. The results include those changes, while the structures are the first cell's. Any other charge takes the change of the nearest one that was repeated. Counting from the valence-band top, the first cell alone gave (+2/+1) shallow, about 0.11 eV from the conduction-band bottom by a hydrogen-like model; (+1/0) shallow, about 0.028 eV from the conduction-band bottom by a hydrogen-like model.", "The level (+2/+1) is shallow: no deeper state of its electron was found by a search that began in PBEsol, and a hydrogen-like model with a calculated band mass of 0.25 free-electron masses binds it by roughly 0.11 eV. The level (+1/0) is shallow: no deeper state of its electron was found by a search that began in PBEsol, and a hydrogen-like model with a calculated band mass of 0.25 free-electron masses binds it by roughly 0.028 eV.", "At a charge of +2, it has 6 O at 1.89 to 1.98 Å, where Zn had 6 O at 2.05 to 2.21 Å.", "These energies put the crystal 7 meV per atom above its competing phases of other formulas, which is within the functional's error, so it is taken as level with them, which narrows the chemical potentials' range or fixes them.", "O₂ is taken as no richer than at 1000 K and 1 bar, and all else is at 0 K. With the Fermi level less than 2.53 eV above the valence-band top its energy is below zero, so it would form until it had pushed the Fermi level back.", "HSE06 often makes so wide a gap too narrow, by a few tenths of an eV or, in the widest, by over 2 eV, so levels may lie further from one edge or both than is given, and one just inside the true gap may be missed. The edges' error also passes into the formation energies of charged states, and of those with a shallow or localised carrier.", "The chemical potentials rest on energies at 0 K in r²SCAN, by our DFT code, of the elements, the host and any competing phases, each relaxed within its symmetry and searched for lower magnetic states in small cells. Those phases were picked from lists of known and predicted crystals by earlier calculations and learned potentials' estimates, so one may have been missed. Unmeasured cells that seem to be only the host with a little of the guest weren't counted."], "on HSE06": ["Our DFT code then relaxed the perfect cell and two of the defect's structures in HSE06, on the same lattice. The perfect cell's atoms moved by up to 0.02 Å, which gained 0.13 eV, and the defect's structures were given the same moves beforehand. The valence-band top and the gap of 3.31 eV are HSE06's by our DFT code for the crystal's own cell, whose atoms were relaxed likewise, but on a k-mesh and with its symmetry kept. That widened the gap by 0.04 eV.", "At each structure's end our DFT code searched for a lower electronic state, with the net spin free. The atoms were held in that search, so it can miss a state that is lower only once they have moved. For the states that count it found none more than 0.03 eV lower.", "With r²SCAN, VASP also relaxed the states that are stable or nearly so in a larger supercell, of 280 atoms whose images lie 16.2 Å apart, and corrected them likewise. That changed their energies by −0.05 eV at +2. HSE06 wasn't run in that cell, and its energies at those charges are given the same changes. Any other charge takes the change of the nearest one that was repeated.", "As the Fermi level rises through the gap, the defect's charge goes from +2 to +1, then 0. (+2/+1) is shallow: no deeper state of its electron was found, and a hydrogen-like model with a calculated band mass of 0.25 free-electron masses binds it by roughly 0.11 eV. (+1/0) is shallow: no deeper state of its electron was found, and a hydrogen-like model with a calculated band mass of 0.25 free-electron masses binds it by roughly 0.028 eV. No negative state was found to be stable in the gap.", "Counting from the valence-band top, the study from r²SCAN's energies, in HSE06's gap of 3.27 eV on r²SCAN's structure, has (+2/+1) shallow, about 0.11 eV from the conduction-band bottom by a hydrogen-like model; (+1/0) shallow, about 0.028 eV from the conduction-band bottom by a hydrogen-like model.", "At a charge of +2, it has 6 O at 1.89 to 1.98 Å, where Zn had 6 O at 2.05 to 2.21 Å.", "In HSE06 some of the charge is in a band at a charge of +1, so that state is left out.", "The defect's own relaxation in HSE06 gained 0.03 eV at +2.", "These further numbers aren't settled. A state at a charge of +1 isn't counted, since some of the charge is in a band. If it is counted, then by HSE06's own states, at +2 and +1, (+2/+1) lies 0.07 eV inside the conduction band. The energy of so spread an electron depends on the cell. At its one k-point, the perfect crystal's lowest empty level lies 0.71 eV above the conduction-band bottom, and the electron gains up to 0.10 eV by exchange with itself.", "A shallow level's depth isn't the hybrid's own, since the model takes the mass and permittivity that the study in r²SCAN used. HSE06 often makes so wide a gap too narrow, by a few tenths of an eV or, in the widest, by over 2 eV, so levels may lie further from one edge or both than is given, and one just inside the true gap may be missed."], "on DD-RSH-CAM": ["Our DFT code then relaxed the perfect cell and two of the defect's structures in DD-RSH-CAM, on the same lattice. The perfect cell's atoms moved by up to 0.04 Å, which gained 0.55 eV, and the defect's structures were given the same moves beforehand. The valence-band top and the gap of 4.78 eV are DD-RSH-CAM's by our DFT code for the crystal's own cell, whose atoms were relaxed likewise, but on a k-mesh and with its symmetry kept. That widened the gap by 0.08 eV. DD-RSH-CAM's share of exact exchange falls from 100% at short range to 24% at long range, which is the inverse of the crystal's electronic permittivity, and is half way between at 0.3 Å.", "At each structure's end our DFT code searched for a lower electronic state, with the net spin free. The atoms were held in that search, so it can miss a state that is lower only once they have moved. For the states that count it found none more than 0.03 eV lower.", "With r²SCAN, VASP also relaxed the states that are stable or nearly so in a larger supercell, of 280 atoms whose images lie 16.2 Å apart, and corrected them likewise. That changed their energies by −0.05 eV at +2. DD-RSH-CAM wasn't run in that cell, and its energies at those charges are given the same changes. Any other charge takes the change of the nearest one that was repeated.", "As the Fermi level rises through the gap, the defect's charge goes from +2 to +1, then 0. (+2/+1) is shallow: no deeper state of its electron was found, and a hydrogen-like model with a calculated band mass of 0.25 free-electron masses binds it by roughly 0.11 eV. (+1/0) is shallow: no deeper state of its electron was found, and a hydrogen-like model with a calculated band mass of 0.25 free-electron masses binds it by roughly 0.028 eV. No negative state was found to be stable in the gap.", "Counting from the valence-band top, the study from r²SCAN's energies, in HSE06's gap of 3.3 eV, has (+2/+1) shallow, about 0.11 eV from the conduction-band bottom by a hydrogen-like model; (+1/0) shallow, about 0.028 eV from the conduction-band bottom by a hydrogen-like model.", "At a charge of +2, it has 6 O at 1.88 to 1.97 Å, where Zn had 6 O at 2.05 to 2.21 Å.", "In DD-RSH-CAM some of the charge is in a band at a charge of +1, so that state is left out.", "The defect's own relaxation in DD-RSH-CAM gained 0.05 eV at +2.", "These further numbers aren't settled. A state at a charge of +1 isn't counted, since some of the charge is in a band. If it is counted, then by DD-RSH-CAM's own states, at +2 and +1, (+2/+1) lies 0.22 eV below the conduction-band bottom. The energy of so spread an electron depends on the cell. At its one k-point, the perfect crystal's lowest empty level lies 0.74 eV above the conduction-band bottom, and the electron gains up to 0.40 eV by exchange with itself.", "A shallow level's depth isn't the hybrid's own, since the model takes the mass and permittivity that the study in r²SCAN used. In our tests on oxides of Zn, Cd or main-group metals, DD-RSH-CAM's gap was usually wider than the measured one, in nine of them by 0.7 eV on average. So this gap may be too wide, and levels may lie nearer one edge or both than is given."]}, "run_times": ["HSE06 single point, with a search for lower states, in our DFT code (112 atoms): 18 s on one H100.", "HSE06 relaxation, with a search for lower states, in our DFT code (112 atoms): 21 s on one H200.", "HSE06 band edges of the host in our DFT code (28 atoms): 30 s on 16 vCPUs (AMD EPYC).", "HSE06 relaxation of the host's own cell in our DFT code (28 atoms): 87 s on 8 vCPUs (AMD EPYC).", "HSE06 band edges of the host in our DFT code (28 atoms): 61 s on 8 vCPUs (AMD EPYC).", "HSE06 relaxation, with a search for lower states, in our DFT code, 2 runs (112 atoms): 920 to 1,243 s each on 16 vCPUs (AMD EPYC, Intel Xeon).", "DD-RSH-CAM single point, with a search for lower states, in our DFT code (112 atoms): 419 s on 16 vCPUs (AMD EPYC).", "DD-RSH-CAM relaxation, with a search for lower states, in our DFT code, 3 runs (112 atoms): 544 to 4,239 s each on 16 vCPUs (AMD EPYC, Intel Xeon).", "DD-RSH-CAM band edges of the host in our DFT code (28 atoms): 41 s on 16 vCPUs (AMD EPYC).", "DD-RSH-CAM relaxation of the host's own cell in our DFT code (28 atoms): 169 s on 8 vCPUs (Intel Xeon).", "DD-RSH-CAM band edges of the host in our DFT code (28 atoms): 123 s on 8 vCPUs (AMD EPYC).", "HSE06 single point of a reference in our DFT code, 2 runs (2 atoms): 20 to 28 s each on 8 vCPUs (AMD EPYC).", "r²SCAN single point, with a search for lower states, in our DFT code, 2 runs (112 atoms): 63 to 97 s each on 16 vCPUs (Intel Xeon).", "r²SCAN single point of a reference in our DFT code, 2 runs (2 atoms): 4 to 6 s each on 8 vCPUs (AMD EPYC)."]}